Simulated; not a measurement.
{"formula": "Ag2NiO2", "space_group": "R-3m", "property": "phonon spectrum", "method": {"name": "harmonic phonons by finite displacements in r²SCAN+U", "program": "The DFT code for the forces and phonopy 4.13 for the interpolation, with our own scripts for the force constants and sums", "known_error": "In our tests on crystals that r²SCAN makes magnetic metals, the highest optical frequency at Γ, without any longitudinal shift, was typically 4% from the measured one and at worst 19% (12 crystals), but it gave a stable ferromagnet (hcp Co) a large imaginary mode in two programs."}, "notes": ["The force constants are from frozen waves at 8 distinct wavevectors, on a superlattice that is at least 11 Å across. The softest waves were calculated again with more k-points.", "The electrons are smeared by 0.15 eV, which weakens any anomaly that comes from the Fermi surface.", "The sums over the modes are given whether or not the crystal survives to each temperature, and leave out anharmonicity, thermal expansion, the electrons' part and the spins' part.", "The k-points can move a metal's low modes far: in our tests a denser mesh raised one by half in one metal, and made a large imaginary one real in another.", "The spectrum is that of this magnetic state, and weak moments that the real metal lacks could hide an instability.", "An instability that the Fermi surface causes between the calculated wavevectors could be missed, as could a weak one to a uniform strain.", "The Debye temperature is that of a Debye spectrum with the same mean frequency, and can lie far from the usual one, which rests on the sound waves.", "The dispersion's lines are in the reciprocal axes of the conventional cell, and run from Γ up to the wave that doubles the primitive cell. A point with * is interpolated, which is least sure for the lowest branches, and can make a real mode imaginary.", "Wavevectors q are in the reciprocal axes of the conventional cell.", "The remaining notes are on the crystal's structure and ground state.", "r²SCAN+U can choose the wrong magnetic order, or give one to a crystal that really has none."], "caution": "Some of these results are doubtful; see the notes after them.", "structure": {"cell": {"a": 2.967, "c": 23.437}, "sites": [["Ag", "6c", 0, 0, 0.2146], ["Ni", "3a", 0, 0, 0], ["O", "6c", 0, 0, 0.3788]], "relaxed_in": "r²SCAN+U (U = 2.4 eV on Ni)", "starting_structure": "a measured one from the Crystallography Open Database"}, "values": {"has_imaginary_modes": false, "highest_frequency_cm-1": 460, "optical_frequencies_at_gamma_cm-1": [66, 66, 82, 82, 172, 197, 228, 228, 400, 416, 416, 424], "frequencies_at_zone_boundary_cm-1": {"q = (0, 0, 3/2)": [34, 34, 35, 35, 90, 90, 102, 105, 216, 237, 237, 400, 415, 415, 430], "q = (0, 1/2, 1)": [71, 87, 100, 105, 112, 149, 192, 198, 204, 217, 319, 341, 411, 422, 451], "q = (1/2, 0, 1/2)": [72, 96, 103, 104, 148, 151, 191, 205, 206, 217, 319, 339, 414, 424, 445]}, "dispersion_cm-1": {"(ζ, 0, 0)": {"ζ = 0": [0, 0, 0, 66, 66, 82, 82, 172, 197, 228, 228, 400, 416, 416, 424], "ζ = 3/8*": [68, 90, 98, 100, 128, 150, 166, 175, 213, 254, 301, 323, 412, 417, 441], "ζ = 3/4": [57, 65, 86, 90, 113, 126, 144, 168, 212, 215, 276, 366, 373, 411, 448], "ζ = 9/8*": [39, 47, 67, 71, 95, 96, 110, 144, 201, 222, 277, 339, 413, 414, 444], "ζ = 3/2": [71, 87, 100, 105, 112, 149, 192, 198, 204, 217, 319, 341, 411, 422, 451]}, "(ζ, ζ, 0)": {"ζ = 0": [0, 0, 0, 66, 66, 82, 82, 172, 197, 228, 228, 400, 416, 416, 424], "ζ = 1/6*": [66, 76, 90, 98, 113, 145, 152, 182, 206, 261, 279, 298, 361, 436, 450], "ζ = 1/4": [86, 94, 96, 123, 129, 148, 171, 181, 226, 250, 274, 339, 371, 420, 458], "ζ = 1/3*": [90, 94, 110, 118, 129, 142, 159, 210, 235, 243, 300, 302, 380, 441, 442], "ζ = 1/2": [71, 87, 100, 105, 112, 149, 192, 198, 204, 217, 319, 341, 411, 422, 451]}, "(0, 0, ζ)": {"ζ = 0": [0, 0, 0, 66, 66, 82, 82, 172, 197, 228, 228, 400, 416, 416, 424], "ζ = 3/8*": [7, 7, 27, 62, 62, 84, 84, 164, 202, 229, 229, 400, 416, 416, 425], "ζ = 3/4*": [16, 16, 53, 54, 54, 87, 87, 147, 209, 233, 233, 400, 415, 415, 427], "ζ = 9/8*": [25, 25, 45, 45, 79, 90, 90, 127, 214, 236, 236, 400, 415, 415, 429], "ζ = 3/2": [34, 34, 35, 35, 90, 90, 102, 105, 216, 237, 237, 400, 415, 415, 430]}}, "density_of_states": {"bin_width_cm-1": 25, "percent_of_modes": [0, 2, 6, 14, 10, 9, 5, 6, 8, 3, 5, 4, 5, 2, 2, 3, 5, 8, 2]}, "mean_frequency_cm-1": 218, "mean_frequency_by_element_cm-1": {"Ag": 110, "Ni": 256, "O": 306}, "debye_temperature_of_the_mean_frequency_K": 417, "widest_gap_cm-1": 0, "zero_point_energy_meV_per_atom": 40.5, "vibrational_free_energy_meV_per_atom": {"50 K": 40, "100 K": 37, "200 K": 20, "298 K": -6, "600 K": -127, "1000 K": -347}, "vibrational_entropy_J_per_K_mol_atoms": {"50 K": 3.1, "100 K": 9.8, "200 K": 21.3, "298 K": 29.8, "600 K": 46.2, "1000 K": 58.7}, "isochoric_heat_capacity_J_per_K_mol_atoms": {"50 K": 6.3, "100 K": 13.2, "200 K": 19.8, "298 K": 22.3, "600 K": 24.2, "1000 K": 24.7}, "isochoric_specific_heat_at_298_K_J_per_g_K": 0.364, "mean_on_site_force_constant_N_per_m": {"Ag": 87, "Ni": 261, "O": 100}, "rms_displacement_along_one_axis_at_298_K_Å": {"Ag": 0.095, "Ni": 0.072, "O": 0.107}, "rms_displacement_along_one_axis_at_0_K_Å": {"Ag": 0.041, "Ni": 0.038, "O": 0.065}, "rms_displacement_by_axis_at_298_K_Å": {"Ag": {"c": 0.087, "perpendicular to c": 0.099}, "Ni": {"c": 0.08, "perpendicular to c": 0.068}, "O": {"c": 0.112, "perpendicular to c": 0.105}}}, "measured": ["Measured on NiAg2O2 (C2/m): Debye temperature 239 K (from the heat capacity's T³ term, on a powder)."], "ground_state": {"method": "r²SCAN+U", "program": "dft", "energy_above_hull_meV_per_atom": 32, "magnetic_order": "antiferromagnetic"}, "notes_on_the_results": {"notes": ["Those differ slightly, which adds to the error of any difference between the runs, and can by itself fail a check.", "The zone's boundary is listed only where a wave doubles the cell. The softest mode there has 52% of its kinetic energy on Ni, 29% on O and 19% on Ag, and moves the atoms mostly perpendicular to c.", "The spectrum has no gap wider than 6 cm⁻¹.", "It's calculated as a metal, without LO–TO splitting, so if the real crystal has a gap, the top of each band of modes may be too low.", "The forces are those of its calculated antiferromagnetic order at 0 K.", "The remaining notes are on the crystal's structure and ground state.", "The crystal comes out as a metal with its U, which suits insulators: a U favours moments, and an order of charges or orbitals that would open a gap can be missed."]}, "run_times": {"this_property": ["r²SCAN+U single point, 25 runs (spin-polarised): from 21 s (10 atoms, 1,568 k-points) to 4.2 min (10 atoms, 3,136 k-points) on 16 vCPUs (AMD EPYC), summing to 56 min.", "r²SCAN+U single point, 18 runs (40 atoms, 392 k-points, spin-polarised): 4.0 to 6.5 min each on 32 vCPUs (AMD EPYC), summing to 90 min.", "r²SCAN+U single point (10 atoms, 3,136 k-points, spin-polarised): 28 min on 16 vCPUs (AMD EPYC).", "phonopy, phonon spectrum and thermal properties from given force constants (5 atoms): 3 s on 4 vCPUs (AMD EPYC).", "phonopy, phonon density of states from given force constants (5 atoms): 2 s on 4 vCPUs (AMD EPYC).", "phonopy, phonon dispersion from given force constants (5 atoms): 2 s on 4 vCPUs (AMD EPYC).", "Together these used 70 vCPU-hours."]}}